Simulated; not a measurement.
{"material": "amorphous SiO₂/largely crystalline HfO₂ with an oxide layer of 75% Ta and 25% Ga", "family": "dipole layers between amorphous silica and largely crystalline hafnia", "design": {"dopant": "Ga", "codopant": "Ta", "share": 75}, "added_cations_1e14_per_cm2": {"Ga": 1.81, "Ta": 5.44}, "method": "Learned potentials made this structure. NEP89 quenched the two films, and PET-MAD relaxed them, and then, with every mass set to 25 u, melted the middle of the stack at 5000 K, held it at 3200 K for 4.5 ps, cooled it to 1400 K in 9 ps and then to 100 K, and relaxed it. r²SCAN at 500 eV (PAW, Γ point, dipole correction) then relaxed it for up to 12 steps, towards 0.12 eV/Å. Atoms tagged 0 stayed where the potentials put them, and those tagged 2 moved as one body. The undoped stacks' and crystalline oxides' values were calculated beforehand in the DFT code, with the same PAW files. A threshold shift is the vacuum step of a blank, which is the same stack with a layer of HfO₂, less this stack's.", "check_against_measurements": "This method missed its check: for six elements, differences between mean shifts were 0.32 V off, where 0.25 was allowed and predicting no change gives 0.44. That supports a large change's direction, and not its size. The other quantities are unchecked. No measured shift was compared for Ga.", "limits": "There is no silicon channel, gate metal or fixed charge, and the layer was put at the interface by hand. The potentials have no explicit long-range electrostatics. PET-MAD's energies favour large dipoles more than r²SCAN's do, so it probably exaggerates differences between layers. The slab's free faces can set its gap. The melt's height is fixed by an assumed volume for each oxide, which the added thickness mostly repeats.", "note": "This is one small glass. Its step scatters from glass to glass by 0.6 to 1.2 V, depending on the layer, so only the mean of many is a prediction. A state's shares are as the DFT code divides it among the atoms, and another division would give other shares.", "zero_of_the_shifts": "The blank only adds HfO₂ to HfO₂, which should shift nothing, yet its vacuum step lies 0.26 ± 0.05 V from that of the stack with no layer, for an unknown cause. So the zero of these shifts is unsure by about that much, and those from the blank were mostly more negative than the measured ones. This layer's mean shift is negative from the blank and positive from the stack with no layer, so the calculation doesn't show which way it moves a threshold.", "threshold_shift_of_all_cells_V": {"mean": -0.124, "standard_error": 0.075, "cells": 127, "mean_from_the_stack_with_no_layer": 0.145}, "r2SCAN": {"vacuum_step_hafnia_less_silica_eV": -1.485, "slab_gap_eV": 4.164, "highest_filled_state_shares": {"Si": 0.0, "O": 0.94, "Hf": 0.05, "Ta": 0.0, "Ga": 0.0}, "lowest_empty_state_shares": {"Si": 0.01, "O": 0.34, "Hf": 0.04, "Ta": 0.59, "Ga": 0.03}, "threshold_shift_V": -0.141, "largest_force_left_eV_per_angstrom": 0.098, "dopants": {"Ga": {"effective_coordination_number": 3.66, "oxygen_bond_angstrom": 1.858, "share_of_its_oxygens_on_Si": 0.5, "share_of_its_oxygens_on_Hf": 0.25}, "Ta": {"effective_coordination_number": 4.99, "oxygen_bond_angstrom": 1.937, "share_of_its_oxygens_on_Si": 0.33, "share_of_its_oxygens_on_Hf": 0.48}}, "Si_O_Si_bridges": 42, "oxygens_on_one_Si": 12, "O_O_bonds": 0}, "structure_from_the_learned_potentials": {"cell_angstrom": [10.5, 10.5, 30.0], "elements": "Si Si O O Si O O Si O Si Si Si O O O O Si Si O O O O Si O O O O O Si O Si O O O O O Si O Si O Si O O O O O O O O O Si O Si Si Si Si O Si O O O O O Si Si O O O O O O Si O O O O O O Hf O O O O O Hf O O Hf O Hf O O Hf O O O Hf Hf O Hf Hf O O Hf O O O O Hf Hf O Hf Hf Hf O O O O Hf O O O O O O O Hf O Hf Hf O O Hf O O O O Hf Hf Hf O Hf O O O O O O Ta Ta Ta O O Ta Ta O Ta Ga O O O O Ga O O O O O O O", "tags": "10011110111001011101001010100101101010011100011111101000111000010011101011221221211222222111112112122221121222212121111222111111212221212121112211111111111111111111111111", "positions_angstrom": [[6.344, 6.013, 12.187], [10.06, 7.42, 6.583], [2.42, 7.739, 7.722], [3.3, 8.083, 10.049], [9.389, 10.023, 10.491], [8.855, 3.694, 10.497], [7.15, 7.38, 12.386], [6.4, 3.985, 7.13], [4.579, 0.773, 10.614], [3.503, 0.292, 11.7], [4.576, 4.484, 14.082], [7.18, 6.887, 6.277], [9.618, 8.591, 7.635], [3.614, 1.207, 13.014], [2.889, 2.609, 8.646], [6.883, 0.107, 11.441], [9.996, 2.633, 10.788], [7.366, 3.96, 10.003], [6.654, 5.325, 6.187], [0.081, 2.528, 12.288], [2.307, 5.9, 5.926], [6.117, 7.909, 5.546], [3.668, 5.328, 11.58], [0.992, 3.598, 7.12], [4.024, 4.443, 10.276], [8.722, 7.001, 5.718], [9.928, 6.957, 12.797], [6.251, 1.048, 8.694], [8.091, 9.01, 8.0], [2.438, 6.395, 11.732], [3.432, 8.661, 8.572], [2.085, 0.527, 10.924], [1.832, 5.137, 16.893], [0.709, 1.144, 8.567], [6.499, 2.669, 10.518], [4.889, 4.062, 7.699], [9.622, 5.77, 13.828], [2.571, 5.163, 8.4], [4.986, 8.916, 6.172], [1.318, 8.597, 12.114], [1.504, 0.063, 9.471], [0.309, 9.528, 9.872], [0.806, 8.001, 5.679], [0.138, 6.085, 7.344], [6.625, 2.439, 6.549], [2.937, 1.732, 16.828], [3.648, 4.22, 12.766], [9.018, 4.417, 13.24], [9.27, 9.384, 12.066], [6.881, 5.226, 10.87], [2.742, 8.011, 11.573], [2.778, 10.134, 8.565], [10.434, 8.468, 12.898], [1.266, 2.675, 8.455], [3.678, 4.028, 8.766], [6.469, 0.862, 7.069], [4.833, 6.442, 11.772], [1.104, 9.262, 15.681], [7.38, 1.498, 16.988], [7.447, 4.266, 8.329], [7.717, 10.283, 7.013], [4.834, 8.659, 7.778], [3.55, 8.438, 5.485], [6.135, 1.088, 10.342], [1.484, 5.181, 7.174], [7.299, 7.582, 7.763], [0.663, 3.249, 9.839], [8.193, 9.418, 9.567], [4.508, 3.127, 15.067], [5.354, 0.035, 6.144], [3.702, 9.219, 12.196], [2.321, 7.546, 6.107], [2.194, 9.802, 18.9], [8.744, 6.368, 15.05], [3.646, 4.505, 24.464], [6.092, 7.999, 24.512], [7.768, 1.012, 20.854], [6.411, 6.247, 22.7], [7.528, 1.0, 22.98], [2.597, 4.622, 20.786], [3.69, 6.244, 22.503], [7.246, 4.433, 17.068], [2.592, 7.937, 20.882], [8.945, 9.747, 22.503], [7.529, 4.498, 22.986], [8.899, 8.0, 24.46], [3.645, 1.0, 24.455], [2.28, 7.996, 22.981], [6.086, 0.995, 24.504], [0.845, 4.343, 18.441], [5.732, 9.816, 17.852], [10.358, 0.87, 19.956], [9.138, 9.765, 20.459], [8.046, 6.269, 18.898], [8.893, 1.002, 24.456], [5.118, 8.556, 20.243], [1.192, 7.96, 18.527], [10.193, 6.247, 24.089], [1.638, 2.412, 14.587], [2.28, 4.499, 22.986], [4.945, 9.745, 24.083], [6.41, 2.75, 22.697], [1.165, 9.748, 22.702], [6.499, 4.561, 19.178], [10.284, 2.495, 17.963], [6.09, 4.494, 24.515], [10.236, 4.229, 20.28], [8.939, 2.753, 22.503], [4.942, 6.246, 24.091], [2.276, 0.999, 22.984], [3.69, 2.755, 22.505], [9.363, 6.203, 20.428], [7.531, 7.997, 22.985], [3.747, 2.729, 20.333], [1.161, 6.247, 22.694], [10.344, 8.264, 20.098], [5.036, 4.306, 20.531], [7.861, 7.964, 20.843], [9.237, 2.544, 20.442], [8.897, 4.505, 24.461], [3.693, 9.745, 22.499], [1.16, 2.748, 22.694], [2.54, 1.064, 20.926], [4.935, 0.895, 20.118], [0.604, 6.166, 19.265], [7.775, 4.614, 20.851], [1.318, 1.055, 18.263], [7.902, 9.807, 18.946], [10.192, 9.747, 24.09], [3.81, 6.237, 20.364], [0.842, 7.995, 24.511], [0.836, 0.999, 24.513], [4.942, 2.748, 24.09], [3.019, 6.944, 18.526], [0.84, 4.495, 24.511], [7.86, 2.792, 19.019], [3.649, 7.998, 24.454], [3.593, 9.795, 20.426], [10.191, 2.748, 24.088], [6.646, 8.084, 19.081], [2.232, 2.83, 18.928], [6.576, 0.963, 18.871], [6.416, 9.746, 22.692], [8.939, 6.25, 22.503], [4.401, 4.942, 17.367], [4.473, 7.902, 16.078], [1.778, 7.956, 16.421], [0.569, 10.239, 16.881], [0.057, 3.281, 14.02], [3.3, 6.282, 16.608], [3.218, 1.222, 14.871], [3.806, 5.664, 14.879], [2.238, 10.142, 14.912], [8.595, 6.462, 16.919], [8.502, 2.983, 17.002], [7.058, 7.726, 16.983], [5.76, 9.193, 15.993], [4.235, 3.132, 16.986], [4.779, 0.236, 15.463], [9.661, 4.804, 17.31], [0.546, 5.09, 14.385], [0.052, 8.912, 14.462], [7.134, 9.183, 12.602], [9.327, 2.652, 15.306], [5.562, 6.345, 19.244], [9.388, 1.136, 10.516], [6.035, 5.018, 13.509], [9.906, 7.623, 17.386], [6.799, 9.27, 14.399], [5.26, 2.73, 18.48]]}, "structure_after_r2SCAN": {"cell_angstrom": [10.5, 10.5, 30.0], "elements": "Si Si O O Si O O Si O Si Si Si O O O O Si Si O O O O Si O O O O O Si O Si O O O O O Si O Si O Si O O O O O O O O O Si O Si Si Si Si O Si O O O O O Si Si O O O O O O Si O O O O O O Hf O O O O O Hf O O Hf O Hf O O Hf O O O Hf Hf O Hf Hf O O Hf O O O O Hf Hf O Hf Hf Hf O O O O Hf O O O O O O O Hf O Hf Hf O O Hf O O O O Hf Hf Hf O Hf O O O O O O Ta Ta Ta O O Ta Ta O Ta Ga O O O O Ga O O O O O O O", "tags": "10011110111001011101001010100101101010011100011111101000111000010011101011221221211222222111112112122221121222212121111222111111212221212121112211111111111111111111111111", "positions_angstrom": [[6.444, 6.234, 12.074], [10.06, 7.42, 6.583], [2.42, 7.739, 7.722], [3.328, 8.145, 10.064], [9.402, 10.12, 10.435], [8.861, 3.764, 10.497], [7.219, 7.613, 12.274], [6.4, 3.985, 7.13], [4.584, 0.89, 10.538], [3.542, 0.436, 11.655], [4.727, 4.844, 14.044], [7.18, 6.887, 6.277], [9.618, 8.591, 7.635], [3.703, 1.45, 12.892], [2.889, 2.609, 8.646], [6.917, 0.285, 11.396], [9.995, 2.699, 10.775], [7.387, 4.059, 9.99], [6.654, 5.325, 6.187], [0.045, 2.6, 12.288], [2.307, 5.9, 5.926], [6.117, 7.909, 5.546], [3.747, 5.49, 11.532], [0.992, 3.598, 7.12], [4.015, 4.522, 10.263], [8.722, 7.001, 5.718], [10.012, 7.276, 12.738], [6.251, 1.048, 8.694], [8.091, 9.01, 8.0], [2.524, 6.549, 11.794], [3.432, 8.661, 8.572], [2.102, 0.616, 10.901], [1.927, 5.723, 16.737], [0.709, 1.144, 8.567], [6.459, 2.806, 10.469], [4.889, 4.062, 7.699], [9.746, 6.065, 13.737], [2.571, 5.163, 8.4], [4.986, 8.916, 6.172], [1.423, 8.813, 12.127], [1.524, 0.088, 9.473], [0.321, 9.566, 9.872], [0.806, 8.001, 5.679], [0.138, 6.085, 7.344], [6.625, 2.439, 6.549], [3.063, 2.14, 16.73], [3.8, 4.453, 12.771], [9.159, 4.721, 13.11], [9.319, 9.625, 12.046], [6.973, 5.389, 10.794], [2.815, 8.16, 11.6], [2.778, 10.134, 8.565], [10.52, 8.776, 12.88], [1.266, 2.675, 8.455], [3.678, 4.028, 8.766], [6.469, 0.862, 7.069], [4.926, 6.599, 11.625], [1.214, 9.747, 15.591], [7.504, 2.078, 16.883], [7.447, 4.266, 8.329], [7.717, 10.283, 7.013], [4.834, 8.659, 7.778], [3.55, 8.438, 5.485], [6.135, 1.216, 10.312], [1.484, 5.181, 7.174], [7.299, 7.582, 7.763], [0.675, 3.283, 9.827], [8.206, 9.451, 9.561], [4.652, 3.523, 15.051], [5.354, 0.035, 6.144], [3.794, 9.379, 12.174], [2.321, 7.546, 6.107], [2.403, 10.37, 18.761], [8.869, 6.686, 14.947], [3.853, 5.132, 24.304], [6.298, 8.626, 24.352], [7.971, 1.614, 20.694], [6.618, 6.874, 22.539], [7.735, 1.626, 22.819], [2.792, 5.228, 20.618], [3.897, 6.871, 22.343], [7.401, 5.006, 16.942], [2.758, 8.547, 20.719], [9.152, 10.374, 22.342], [7.735, 5.125, 22.825], [9.106, 8.626, 24.3], [3.852, 1.627, 24.294], [2.486, 8.623, 22.821], [6.293, 1.622, 24.344], [1.028, 4.923, 18.334], [5.873, 10.335, 17.77], [10.565, 1.429, 19.868], [9.324, 10.352, 20.304], [8.228, 6.862, 18.77], [9.099, 1.628, 24.296], [5.277, 9.047, 20.153], [1.391, 8.532, 18.392], [10.4, 6.874, 23.928], [1.844, 2.879, 14.45], [2.486, 5.125, 22.826], [5.151, 10.372, 23.923], [6.617, 3.376, 22.537], [1.372, 10.375, 22.541], [6.683, 5.151, 19.049], [10.445, 3.045, 17.924], [6.297, 5.121, 24.355], [10.415, 4.824, 20.158], [9.145, 3.379, 22.343], [5.148, 6.873, 23.931], [2.483, 1.626, 22.824], [3.896, 3.382, 22.345], [9.563, 6.801, 20.28], [7.738, 8.624, 22.825], [3.942, 3.345, 20.183], [1.367, 6.874, 22.534], [10.503, 8.844, 19.92], [5.231, 4.928, 20.397], [8.039, 8.578, 20.697], [9.454, 3.118, 20.28], [9.104, 5.132, 24.301], [3.899, 10.372, 22.339], [1.366, 3.375, 22.534], [2.737, 1.682, 20.748], [5.146, 1.455, 20.011], [0.81, 6.747, 19.142], [7.962, 5.241, 20.704], [1.509, 1.597, 18.135], [8.085, 10.392, 18.793], [10.398, 10.374, 23.93], [4.026, 6.865, 20.199], [1.048, 8.622, 24.351], [1.042, 1.626, 24.353], [5.148, 3.375, 23.93], [3.206, 7.5, 18.375], [1.046, 5.122, 24.351], [8.03, 3.39, 18.901], [3.855, 8.625, 24.293], [3.802, 10.385, 20.272], [10.397, 3.375, 23.928], [6.819, 8.661, 18.964], [2.46, 3.426, 18.73], [6.756, 1.522, 18.747], [6.622, 10.373, 22.531], [9.145, 6.876, 22.343], [4.469, 5.407, 17.284], [4.624, 8.384, 15.953], [1.959, 8.474, 16.3], [0.7, 10.716, 16.816], [0.177, 3.588, 13.908], [3.448, 6.774, 16.476], [3.386, 1.665, 14.743], [3.994, 6.091, 14.771], [2.325, 10.636, 14.811], [8.753, 6.993, 16.798], [8.659, 3.547, 16.926], [7.243, 8.287, 16.855], [5.917, 9.656, 15.903], [4.297, 3.592, 16.948], [4.947, 0.704, 15.346], [9.808, 5.329, 17.255], [0.67, 5.408, 14.269], [0.143, 9.324, 14.408], [7.222, 9.397, 12.541], [9.535, 3.056, 15.29], [5.738, 6.923, 19.014], [9.385, 1.228, 10.421], [6.186, 5.307, 13.443], [10.091, 8.132, 17.216], [6.946, 9.622, 14.314], [5.417, 3.28, 18.394]]}, "run_times": ["melt and quench of 2 cells with the learned potential PET-MAD, 64 runs (170 atoms): 2,412 to 5,219 s each on 4 vCPUs (AMD EPYC, Intel Xeon).", "r²SCAN relaxation, 128 runs (170 atoms): 120 to 754 s each on 16 vCPUs (AMD EPYC, Intel Xeon).", "HSE06 single point, 4 runs (170 atoms): 473 to 785 s each on 16 vCPUs (AMD EPYC, Intel Xeon)."]}